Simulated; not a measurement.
{"formula": "Na3PS4", "space_group": "P-42_1c", "property": "effective masses", "method": {"name": "r²SCAN without spin–orbit coupling or phonons, as the bare bands' conductivity masses, averaged over each edge's carriers at 300 K", "program": "The DFT code and BoltzTraP2 26.3.1", "known_error": "In our tests against HSE06 with spin–orbit coupling, r²SCAN's mean masses were 8% off for the electrons of 12 semiconductors and 13% off for the holes of nine, which were mostly too light."}, "notes": ["A carrier's mass is the harmonic mean over directions.", "The distance to the next band is the least at one k-point, among the states within 0.1 eV of the edge.", "The remaining notes are on the crystal's structure and ground state.", "The gap in r²SCAN is typically 20 to 30% too narrow, by our tests."], "values": {"electron_mass_mₑ": 0.65, "electron_masses_by_direction_mₑ": {"in the ab plane": 0.66, "along c": 0.63}, "electron_density_of_states_mass_mₑ": 0.63, "effective_density_of_conduction_states_at_300_K_per_cm3": 1.3e+19, "conduction_bottom_at": "Γ", "distance_to_the_next_conduction_band_eV": 0.98, "hole_mass_mₑ": 1.4, "hole_masses_by_direction_mₑ": {"in the ab plane": 1.5, "along c": 1.3}, "hole_density_of_states_mass_mₑ": 2.3, "effective_density_of_valence_states_at_300_K_per_cm3": 8.6e+19, "valence_top_at": "Γ", "distance_to_the_next_valence_band_eV": 0.0}, "structure": {"cell": {"a": 6.925, "c": 7.114}, "sites": [["Na", "2a", 0, 0, 0], ["Na", "4d", 0, 0.5, 0.0844], ["P", "2b", 0, 0, 0.5], ["S", "8e", 0.151, 0.1914, 0.3349]], "relaxed_in": "r²SCAN", "starting_structure": "a measured one from the Crystallography Open Database"}, "ground_state": {"method": "r²SCAN", "program": "dft", "energy_above_hull_meV_per_atom": 0, "magnetic_order": "none"}, "notes_on_the_results": {"notes": ["Two bands meet at the valence top.", "The remaining notes are on the crystal's structure and ground state.", "An estimate puts this formula's other structure higher. It rests on a stored DFT result in the DFT code's r²SCAN+rVV10, shifted by a fit to the scale of the DFT code's r²SCAN. Only the shift depends on a structure that a learned potential relaxed."]}, "run_times": {"this_property": ["r²SCAN single point with band energies, 2 runs (16 atoms, 36 k-points): 12 s (bands at 4 k-points) and 20 s (bands at 24 k-points) on 4 vCPUs (AMD EPYC).", "r²SCAN single point with band energies, 4 runs (16 atoms, 36 k-points): from 17 s (bands at 109 k-points) to 27 s (bands at 320 k-points) on 16 vCPUs (AMD EPYC), summing to 91 s.", "BoltzTraP2, band interpolation and Boltzmann transport (16 atoms, 4 bands, 219 irreducible k-points): 9 s on 4 vCPUs (AMD EPYC).", "Together these used 27 vCPU-minutes."]}}